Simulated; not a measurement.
{"formula": "Ta2Ir2AlSb", "space_group": "I-42d", "property": "electric field gradients and quadrupole couplings", "method": {"name": "r²SCAN", "program": "dft", "known_error": "These runs use's own PAW data, which differ from the ground state's."}, "notes": ["The gradients are for atoms at rest. Vzz is the tensor's principal value of largest size. A coupling is the size of eQVzz/h, for the isotope's tabulated quadrupole moment Q (Stone, IAEA, INDC(NDS)-0833, 2021).", "Spin–orbit coupling is left out, which can move the gradients at and beside Ta, Ir and Sb. In our tests it moved some heavy elements' by next to nothing, and Bi's in Bi₂Se₃ by over half.", "The remaining notes are on the crystal's structure and ground state.", "In an intermetallic compound, boride, carbide or silicide of a transition metal, the gap in r²SCAN can be too wide as well as too narrow."], "caution": "Some of these results are doubtful; see the notes after them.", "values": {"sites": {"Ta": {"Vzz_1e21_V_per_m2": -10.9, "asymmetry": 0.89, "isotope": "181Ta", "quadrupole_coupling_size_MHz": 835, "highest_NQR_line_MHz": 164}, "Ir": {"Vzz_1e21_V_per_m2": -16.5, "asymmetry": 0.82, "Vzz_axis": "at 89° to its shortest bond (to Ta)", "isotope": "191Ir", "quadrupole_coupling_size_MHz": 326, "highest_NQR_line_MHz": 180}, "Al": {"Vzz_1e21_V_per_m2": -0.22, "asymmetry": 0.0, "isotope": "27Al", "quadrupole_coupling_size_MHz": 0.764, "highest_NQR_line_MHz": 0.229}, "Sb": {"Vzz_1e21_V_per_m2": 1.2, "asymmetry": 0.0, "isotope": "121Sb", "quadrupole_coupling_size_MHz": 15.8, "highest_NQR_line_MHz": 4.74}}}, "structure": {"cell": {"a": 6.105, "c": 12.215}, "sites": [["Ta", "8c", 0, 0, 0.245], ["Ir", "8d", 0.2427, 0.25, 0.125], ["Al", "4a", 0, 0, 0], ["Sb", "4b", 0, 0, 0.5]], "relaxed_in": "r²SCAN", "starting_structure": "a calculated one from the Open Quantum Materials Database"}, "ground_state": {"method": "r²SCAN", "program": "dft", "energy_above_hull_meV_per_atom": 0, "magnetic_order": "none"}, "notes_on_the_results": {"notes": ["By Löwdin's projections in the DFT code, Ir's d orbitals hold 8.00 electrons, and dxy + dx²−y² − (dxz + dyz)/2 − dz² is −0.04, with z along the axis of Vzz. These counts move charge from anions to cations, so they compare only between sites with like neighbours, and to about 0.03 electron. A positive imbalance makes Vzz more positive, but uneven p orbitals, which aren't counted, often outweigh it.", "The gradient at Ir is less sure than the known error says.", "Where the asymmetry is near 1, Vzz's sign and axis say little."]}, "run_times": {"this_property": ["r²SCAN single point with electric field gradients (12 atoms, 200 k-points): 52 s on 4 vCPUs (Intel Xeon).", "r²SCAN single point (12 atoms, 200 k-points): 28 s on 4 vCPUs (AMD EPYC).", "Together these used 5.3 vCPU-minutes."]}}